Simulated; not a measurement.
{"formula": "Li6UO6", "space_group": "R-3m", "property": "lattice thermal conductivity", "of": {"temperature_K": 300}, "method": {"name": "the phonons' Boltzmann equation with three-phonon, four-phonon and isotope scattering, and wave-like tunnelling between branches, on forces from r²SCAN", "program": "The DFT code, phono3py 4.13 and FourPhonon 1.3, with our own scripts for the force constants", "known_error": "In our test of r²SCAN near 300 K on 44 crystals that are bonded in three dimensions, it lay typically 13% above single crystals' measured values and 50% above polycrystals', and one in ten was off by a factor of 2."}, "notes": ["The crystal is taken as perfectly ordered, and any mixing of its elements on one kind of site, as in a solid solution, would usually lower the conductivity, and greatly if their masses differ widely.", "The conductivity is a mean over directions, for the perfect lattice as it is at 0 K, whether or not that survives to this temperature.", "The force constants were fitted to the forces in 88 randomly displaced supercells, with Born charges found by perturbation theory with r²SCAN.", "The strongest bonds set the cubic forces' share, which says little of a loosely held atom.", "The carriers' medians are weighted by the heat that each mode carries, and that of the free path needn't be the product of the other two. These medians follow whichever modes still carry the heat, so more scattering can raise them.", "Branches are counted from the lowest at each wavevector.", "The phonons' mesh has 525 wavevectors, and a listed mode's share of the heat is that of all its equivalent wavevectors together. The modes nearest Γ also stand for the longer waves that the mesh misses, so their shares, and those of the lowest frequencies, depend on the mesh.", "Tunnelling between branches is in the conductivity, and is left out of the shares of the heat and of the medians.", "The grains' walls are taken to scatter every phonon. The values by axis within one grain have the bulk crystal's tunnelling.", "Wavevectors q are in the reciprocal axes of the conventional cell.", "The vibrations are calculated without spin–orbit coupling, which can shift them with such heavy atoms.", "The remaining notes are on the crystal's structure and ground state.", "Where empty 5f levels set the gap, that in r²SCAN can be far narrower than a hybrid functional's, and we haven't tested it against measurement.", "With spin–orbit coupling a gap in r²SCAN is usually too narrow, so it needn't be nearer the real one than the gap without."], "values": {"conductivity_W_per_m_K": 11, "conductivity_by_axis_W_per_m_K": {"a": 11, "b": 11, "c": 11}, "isotopically_pure_conductivity_W_per_m_K": 11, "conductivity_in_100_nm_grains_W_per_m_K": 6.8, "conductivity_by_axis_within_one_100_nm_grain_W_per_m_K": {"a": 7.0, "b": 7.0, "c": 6.4}, "frequency_below_which_heat_is_carried_in_100_nm_grains_cm-1": {"50%": 84, "90%": 254}, "percent_of_heat_by_the_lowest_three_branches_in_100_nm_grains": 68, "lattice_thermal_diffusivity_mm2_per_s": 4.1, "isochoric_heat_capacity_MJ_per_m3_K": 2.66, "heat_carriers": {"median_free_path_nm": 55, "median_speed_km_per_s": 3.2, "median_lifetime_ps": 16, "percent_of_heat_capacity_that_carries_half_the_heat": 1.2}, "frequency_below_which_heat_is_carried_cm-1": {"50%": 65, "90%": 191}, "percent_of_heat_by_frequency_cm-1": {"0 to 50": 30, "50 to 100": 46, "100 to 150": 9, "150 to 200": 6, "200 to 250": 3, "250 to 300": 2, "over 300": 5}, "percent_of_heat_by_branch": {"1": 29, "2": 32, "3": 19, "4": 10, "5": 2, "6": 2, "7 to 39": 7}, "modes_that_carry_the_most_heat": [{"branch": 3, "at": "q = (1/5, 0, 0)", "equivalent_wavevectors": 6, "frequency_cm-1": 54, "speed_km_per_s": 5.7, "lifetime_ps": 24, "percent_of_heat": 4.6}, {"branch": 1, "at": "q = (1/5, 0, 0)", "equivalent_wavevectors": 6, "frequency_cm-1": 29, "speed_km_per_s": 3.2, "lifetime_ps": 65, "percent_of_heat": 4.2}, {"branch": 2, "at": "q = (1/5, 0, 0)", "equivalent_wavevectors": 6, "frequency_cm-1": 29, "speed_km_per_s": 3.4, "lifetime_ps": 58, "percent_of_heat": 4.0}, {"branch": 2, "at": "q = (1/5, 0, 1/7)", "equivalent_wavevectors": 6, "frequency_cm-1": 38, "speed_km_per_s": 3.5, "lifetime_ps": 57, "percent_of_heat": 3.5}, {"branch": 2, "at": "q = (0, 1/5, 1/7)", "equivalent_wavevectors": 6, "frequency_cm-1": 42, "speed_km_per_s": 3.6, "lifetime_ps": 52, "percent_of_heat": 3.3}, {"branch": 3, "at": "q = (0, 0, 1/7)", "equivalent_wavevectors": 2, "frequency_cm-1": 40, "speed_km_per_s": 5.9, "lifetime_ps": 51, "percent_of_heat": 2.5}, {"branch": 1, "at": "q = (0, 1/5, 1/7)", "equivalent_wavevectors": 6, "frequency_cm-1": 42, "speed_km_per_s": 3.6, "lifetime_ps": 38, "percent_of_heat": 2.3}, {"branch": 3, "at": "q = (1/5, 0, 1/7)", "equivalent_wavevectors": 6, "frequency_cm-1": 68, "speed_km_per_s": 5.4, "lifetime_ps": 16, "percent_of_heat": 2.3}], "heat_capacity_weighted_anharmonic_linewidth_percent_of_frequency": 2.5, "cubic_forces_at_classical_thermal_displacements_percent_of_harmonic": 16, "four_phonon_percent_of_heat_carrying_phonons_scattering": 5, "tunnelling_percent_of_conductivity": 5}, "structure": {"cell": {"a": 8.368, "c": 7.353}, "sites": [["Li", "18f", 0.3551, 0, 0], ["U", "3a", 0, 0, 0], ["O", "18h", 0.1241, 0.8759, 0.1456]], "relaxed_in": "r²SCAN", "starting_structure": "a calculated one from the Materials Project"}, "ground_state": {"method": "r²SCAN", "program": "dft", "energy_above_hull_meV_per_atom": 0, "magnetic_order": "none"}, "notes_on_the_results": {"notes": ["The conductivity would be 6% higher without four-phonon scattering, and 1% lower in the relaxation-time approximation.", "Our own correction for the longest sound waves, which phono3py's mesh samples poorly, gives 13% of the conductivity.", "Tunnelling isn't calculated again for the mean values without four-phonon scattering, with one isotope of each element and in grains, but is held at 0.54 W/(m K).", "By the fitted force constants, the lowest optical mode at Γ is 42 cm⁻¹, moving the atoms mostly perpendicular to c, with 58% of its kinetic energy on Li and 42% on O; and the lowest mode of the waves that double the cell, at q = (1/2, 0, 1/2), is 51 cm⁻¹, moving the atoms mostly perpendicular to c, with 64% of its kinetic energy on U, 26% on O and 11% on Li.", "A separate calculation of its harmonic spectrum, by frozen waves, found no imaginary mode at its own wavevectors."]}, "run_times": {"this_property": ["Drawing of randomly displaced supercells: 2 s on 4 vCPUs (AMD EPYC).", "r²SCAN single point, 62 runs: from 11 s (39 atoms, 24 k-points) to 32 s (65 atoms, 12 k-points) on 16 vCPUs, summing to 19 min.", "r²SCAN single point, 30 runs: from 23 s (39 atoms, 6 k-points) to 48 s (52 atoms, 2×2×2 k-mesh) on 4 vCPUs (AMD EPYC), summing to 16 min.", "r²SCAN DFPT permittivity and Born charges with their ground state (13 atoms, 100 k-points, 192-point k-mesh for the field's response in a reduced basis, 672-point k-mesh for the sum of the electric susceptibility): 76 s on 16 vCPUs (AMD EPYC).", "phono3py and FourPhonon, phonon Boltzmann transport with three-phonon scattering and randomly sampled four-phonon processes, after a fit of force constants to given forces (13 atoms, 525 three-phonon q-points): 3.1 min on 16 vCPUs (Intel Xeon).", "Together these used 7.4 vCPU-hours."]}}